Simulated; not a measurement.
{"formula": "MgNb4VO12", "space_group": "P1", "property": "Bader charges", "method": {"name": "r²SCAN+U (U = 1 eV on V), with Bader's analysis of the density", "program": "our DFT code", "known_error": "In our tests on over 100 crystals, our DFT code's and VASP's mean charges of an element differed by 0.01 e in the median, and by about 0.3 e at most, in perchlorates, where our DFT code's match a calculation with all the electrons."}, "notes": ["Sites are numbered by element in the order of the structure's list, and are given only where an element's atoms differ by 0.05 e or more.", "A Bader charge is not an oxidation state: in a salt it's usually smaller, and in an alloy it also counts how the atoms share the space.", "Our own script averages the atoms' charges, and gives any maximum of the density on a bond between two like atoms of a non-metal or metalloid to those atoms.", "The remaining notes are on the crystal's structure and ground state.", "In our tests on oxides, the gap in r²SCAN with a U missed measured ones by 0.5 eV on average, and was about as often too wide as too narrow.", "r²SCAN+U can choose the wrong magnetic order, or give one to a crystal that really has none."], "caution": "The crystal's structure or ground state is in some doubt; see the notes after the results.", "structure": {"cell": {"a": 5.194, "b": 5.596, "c": 7.556, "alpha": 94.47, "beta": 90.79, "gamma": 89.82}, "sites": [["Mg", "1a", -0.005, -0.011, 0.0053], ["Nb", "1a", 0.0103, 0.5764, 0.2075], ["Nb", "1a", -0.0251, 0.579, 0.7003], ["Nb", "1a", 0.4682, 0.1145, 0.7328], ["Nb", "1a", 0.5111, 0.1215, 0.2251], ["V", "1a", 0.4977, 0.7289, 0.4117], ["O", "1a", 0.1362, 0.5939, 0.4658], ["O", "1a", 0.1709, 0.2676, 0.1471], ["O", "1a", 0.1925, 0.9117, 0.7869], ["O", "1a", 0.2881, 0.8021, 0.1793], ["O", "1a", 0.3004, 0.3995, 0.7739], ["O", "1a", 0.4033, 0.0866, 0.4721], ["O", "1a", 0.6336, 0.1037, 0.9782], ["O", "1a", 0.6764, 0.4243, 0.2892], ["O", "1a", 0.6931, 0.786, 0.6509], ["O", "1a", 0.7896, 0.8929, 0.2644], ["O", "1a", 0.8012, 0.2966, 0.6753], ["O", "1a", 0.9099, 0.6243, 0.9702]], "relaxed_in": "r²SCAN+U (U = 1 eV on V)", "starting_structure": "a calculated one from the Materials Project"}, "values": {"mean_charges_e": {"Mg": 1.76, "Nb": 2.86, "V": 1.66, "O": -1.24}, "charges_of_unlike_sites_e": {"Nb1": 2.85, "Nb2": 2.88, "Nb3": 2.89, "Nb4": 2.82, "O1": -1.26, "O2": -1.3, "O3": -1.3, "O4": -1.27, "O5": -1.12, "O6": -1.21, "O7": -1.31, "O8": -1.25, "O9": -1.25, "O10": -1.27, "O11": -1.12, "O12": -1.23}, "mean_basin_volumes_Å3": {"Mg": 4.8, "Nb": 9.2, "V": 9.3, "O": 14.0}}, "ground_state": {"method": "r²SCAN+U", "program": "our DFT code", "energy_above_hull_meV_per_atom": 98, "magnetic_order": "antiferromagnetic"}, "notes_on_the_results": {"notes": ["The remaining notes are on the crystal's structure and ground state.", "Another structure of this formula, one from the Materials Project in space group P1 too but with its atoms arranged differently, lies 33 meV per atom below the crystal."]}, "run_times": {"this_property": ["Our DFT code, r²SCAN+U single point with Bader charges (36 atoms, 96 k-points, spin-polarised): 2.0 min on 16 vCPUs (Intel Xeon)."]}}